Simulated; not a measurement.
{"formula": "CsPb2Cl5", "space_group": "I4/mcm", "property": "Seebeck coefficient against doping and temperature", "of": {"carriers": "electrons"}, "method": {"name": "Boltzmann equation at a constant relaxation time, on HSE06's bands with spin–orbit coupling, as our own script fitted them to its levels and r²SCAN's", "program": "The DFT code and BoltzTraP2 26.3.1", "known_error": "In our only tests with gaps over 1 eV in r²SCAN, on three oxides and TiCoSb, whose gaps reach 2.2 eV, it fell short of all 14 measured coefficients, typically by a third."}, "notes": ["BoltzTraP2 interpolated the bands from 88 k-points that symmetry leaves distinct, and misses further points near the edges by about 2 meV.", "Each mass is that of one parabolic band with as many electrons and the same conductivity or Seebeck coefficient.", "While one sign of carrier conducts, the coefficient depends on how the relaxation time changes with energy, and not on its length. The second set of values has scattering in proportion to the density of states, which in doped crystals missed measurements by more, nearly always falling short, and sometimes had the wrong sign.", "Doping only moves the Fermi level in the static crystal's bands, which is crude at 10²¹ per cm³. Phonon drag and polarons are left out, and whether the crystal can be so doped or so heated isn't calculated.", "The remaining notes are on the crystal's structure and ground state.", "Without spin–orbit coupling, the gap in r²SCAN+rVV10 of a halide of Tl or Pb is typically about 10% too narrow.", "With spin–orbit coupling a gap in r²SCAN+rVV10 is usually too narrow, so it needn't be nearer the real one than the gap without."], "caution": "Some of these results are doubtful; see the notes after them.", "structure": {"cell": {"a": 8.083, "c": 14.506}, "sites": [["Cs", "4a", 0, 0, 0.25], ["Pb", "8h", 0.1651, 0.6651, 0], ["Cl", "4c", 0, 0, 0], ["Cl", "16l", 0.1537, 0.6537, 0.3725]], "relaxed_in": "r²SCAN+rVV10", "starting_structure": "a measured one from the Crystallography Open Database"}, "values": {"net_doping_per_cm3": [1e+18, 1e+19, 1e+20, 1e+21], "seebeck_coefficient_microvolt_per_K": {"300 K": [-547, -349, -161, -68], "600 K": [-648, -451, -259, -114], "900 K": [-710, -512, -317, -140]}, "seebeck_coefficient_with_scattering_by_density_of_states_microvolt_per_K": {"300 K": [-498, -302, -120, 17], "600 K": [-582, -384, -190, -29], "900 K": [-640, -441, -245, -71]}, "seebeck_coefficient_by_axis_microvolt_per_K": {"a": {"300 K": [-547, -350, -161, -69], "600 K": [-649, -451, -260, -114], "900 K": [-710, -512, -317, -139]}, "c": {"300 K": [-477, -279, -82, -50], "600 K": [-568, -371, -181, -132], "900 K": [-712, -515, -331, -257]}}, "conductivity_over_relaxation_time_1e18_per_ohm_m_s": {"300 K": [0.028, 0.27, 2.5, 15], "600 K": [0.02, 0.2, 1.9, 13], "900 K": [0.014, 0.14, 1.4, 11]}, "conductivity_over_relaxation_time_by_axis_1e18_per_ohm_m_s": {"a": {"300 K": [0.041, 0.41, 3.8, 22], "600 K": [0.029, 0.29, 2.8, 19], "900 K": [0.022, 0.21, 2.1, 16]}, "c": {"300 K": [0.00075, 0.0072, 0.047, 0.054], "600 K": [0.00029, 0.0028, 0.022, 0.074], "900 K": [0.00017, 0.0016, 0.015, 0.1]}}, "fermi_level_above_the_conduction_band_bottom_eV": {"300 K": [-0.1, -0.04, 0.03, 0.17], "600 K": [-0.27, -0.15, -0.03, 0.14], "900 K": [-0.47, -0.29, -0.11, 0.1]}, "conductivity_mass_in_electron_masses": {"300 K": [1.0, 1.0, 1.1, 1.9], "600 K": [1.4, 1.4, 1.5, 2.2], "900 K": [2.0, 2.0, 2.0, 2.6]}, "seebeck_mass_in_electron_masses": {"300 K": [1.5, 1.5, 1.5, 2.3], "600 K": [1.7, 1.7, 1.7, 2.1], "900 K": [1.8, 1.8, 1.8, 1.8]}, "highest_power_factor_over_relaxation_time_1e10_W_per_m_K2_s": {"300 K": 6.8, "600 K": 17, "900 K": 22}, "doping_at_that_power_factor_per_cm3": {"300 K": 1e+21, "600 K": 7e+20, "900 K": 6e+20}, "seebeck_coefficient_at_that_power_factor_microvolt_per_K": {"300 K": -68, "600 K": -128, "900 K": -173}, "with_a_coefficient_of_at_least_100_microvolt_per_K": {"highest_power_factor_over_relaxation_time_1e10_W_per_m_K2_s": {"300 K": 6.6}, "doping_at_that_power_factor_per_cm3": {"300 K": 9e+19}, "seebeck_coefficient_at_that_power_factor_microvolt_per_K": {"300 K": -167}}, "gap_of_these_bands_eV": 4.04}, "ground_state": {"method": "r²SCAN+rVV10", "program": "dft", "energy_above_hull_meV_per_atom": 0, "magnetic_order": "none"}, "notes_on_the_results": {"notes": ["The bands are r²SCAN's, corrected by a fit to HSE06's own levels at 34 k-points. Near the edges the fit misses a point that is left out of it by about 2 meV, on average.", "The bands have a gap of 4.04 eV, against a gap of 3.49 eV in r²SCAN with spin–orbit coupling.", "Within 0.3 eV of their bottom, the conduction bands have minima at the zone-boundary point k = (0, 0, 1) (one valley), at Γ (one valley, 0.20 eV higher) and at the zone-boundary point k = (0.5, 0.5, 0.5) (one valley, 0.23 eV higher). Here k is in the reciprocal axes of the conventional cell. Valleys with a barrier of under 15 meV between them count as one.", "The values without an axis are for grains of all orientations side by side. It can conduct under 5% as well along c as it does at best, so the coefficient there is of little use.", "The highest power factor is sought among the dopings of 10¹⁷ to 10²¹ per cm³ that give the coefficient the carriers' own sign, and leave the Fermi level within 0.5 eV of the gap. At 300 K it is still rising at one of those limits. At 300 K its coefficient is under 100 μV/K in size, so the carriers' own conduction of heat would leave a poor thermoelectric."]}, "run_times": {"this_property": ["r²SCAN single point, 2 runs (16 atoms): 12 s (3×3×3 k-mesh) and 17 s (5×5×5 k-mesh) on 4 vCPUs (AMD EPYC).", "r²SCAN single point with band energies, 2 runs (16 atoms, 3×3×3 k-mesh): 8 s (bands at 37 k-points) and 11 s (bands at 42 k-points) on 16 vCPUs (AMD EPYC).", "r²SCAN single point with band energies (16 atoms, 3×3×3 k-mesh, bands at 25 k-points): 19 s on 4 vCPUs (AMD EPYC).", "r²SCAN+SOC single point with band energies, 5 runs (16 atoms, 3×3×3 k-mesh): from 17 s (bands at 4 k-points) to 69 s (bands at 55 k-points) on 16 vCPUs (Intel Xeon), summing to 3.3 min.", "Gaussian-process model of a hybrid's correction to the bands, 3 runs: 1 s each on 4 vCPUs (AMD EPYC), summing to 3 s.", "HSE06+SOC single point with band energies, 2 runs (16 atoms, 2×2×2 k-mesh, light settings): 2.0 min (bands at 12 k-points) and 2.4 min (bands at 18 k-points) on 32 vCPUs (Intel Xeon).", "BoltzTraP2, band interpolation and Boltzmann transport (16 atoms, 15 bands, 88 irreducible k-points): 3 s on 4 vCPUs (AMD EPYC).", "BoltzTraP2, band interpolation and search for valleys (16 atoms, 15 bands, 88 irreducible k-points): 1 s on 4 vCPUs (AMD EPYC).", "Together these used 3.4 vCPU-hours."]}}